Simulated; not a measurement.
{"formula": "Cs2AuI4", "space_group": "P4/mmm", "property": "refractive index and optical absorption", "method": {"name": "r²SCAN+rVV10 by independent particles, moved to HSE06's gap, without excitons, local fields, phonons or spin–orbit coupling", "program": "dft", "known_error": "We have no test on magnets, and in our tests on 54 other crystals with direct gaps over 1.2 eV, it missed the refractive index measured below the gap by 3% on average."}, "notes": ["The onsets share the error of HSE06's gap. We have no test on such magnets, and in our tests on 44 magnetic insulators of 3d metals HSE06 missed the measured gap by 0.7 eV on average.", "The remaining notes are on the crystal's structure and ground state.", "r²SCAN+rVV10 can choose the wrong magnetic order, or give one to a crystal that really has none."], "caution": "Some of these results are doubtful; see the notes after them.", "structure": {"cell": {"a": 8.254, "c": 5.054}, "sites": [["Cs", "2e", 0, 0.5, 0.5], ["Au", "1a", 0, 0, 0], ["I", "4j", 0.2372, 0.2372, 0]], "relaxed_in": "r²SCAN+rVV10", "starting_structure": "a calculated one from the Alexandria database"}, "values": {"refractive_index_at_long_wavelengths": 2.58, "electronic_permittivity": 6.64, "refractive_index_at_589_nm": 2.0, "refractive_index_at_589_nm_by_polarisation": {"across c": 2.1, "along c": 1.78}, "birefringence_at_long_wavelengths": 1.163, "birefringence_at_589_nm": 0.322, "abbe_number": null, "onset_of_direct_absorption_at_1_per_μm_eV": 1.04, "onset_above_band_gap_eV": 0.14, "onset_of_direct_absorption_at_10_per_μm_eV": 1.04, "direct_absorption_at_589_nm_per_μm": 0.011, "efficiency_of_an_ideal_solar_cell_0.5_μm_thick_by_direct_absorption_percent": 17.0}, "ground_state": {"method": "r²SCAN+rVV10", "program": "dft", "energy_above_hull_meV_per_atom": 85, "magnetic_order": "antiferromagnetic"}, "notes_on_the_results": {"notes": ["Every transition is moved up by 0.59 eV, which makes the least direct gap 1.04 eV, as in HSE06. The band gap in HSE06 is 0.90 eV, and without phonons nothing is absorbed between the two.", "The transition across r²SCAN+rVV10's least direct gap is forbidden or nearly so: its Kane energy 2|p|²/m is under 0.01 eV. The first transition at that point whose mean Kane energy is 1 eV or more lies 2.66 eV higher. But absorption is strong just above that gap, so the transition across the least direct gap doesn't describe the edge.", "Some polarisation reaches 1 per μm at 1.04 eV, but from 1.61 to 2.14 eV none does, and only at 4.62 eV do they all. By axis, it is first reached at 1.04 eV across c and 4.62 eV along c. In between, the strongest absorption falls back to 0.00 per μm, at 1.80 eV.", "Up to 8 eV, the mean ε₂, smoothed by 0.1 eV, has peaks of 2.7 at 2.5 eV, 2.7 at 3.9 eV and 4.3 at 6.5 eV.", "Light of 589 nm lies above the direct gap, so the index there is the real part of a complex one, which we haven't tested and which can change fast with the wavelength. The mean index rises by 0.2476 from 656 to 486 nm, for an Abbe number of 4.1, which doesn't count, since the crystal absorbs at or near those wavelengths.", "Sunlight (AM1.5G) offers 52.1 mA/cm² above the band gap of 0.90 eV, of which a film 500 nm thick on a mirror, with no reflection at its front, absorbs 30.9 by direct transitions. With only the radiative loss of a perfect absorber with that gap, a film's efficiency would be 17.0%. That is as uncertain as the absorption near the edge.", "The shift exceeds the gap that it corrects, so the strength of the absorption near the edge is uncertain. Where that absorption is strong, the index is uncertain too, even at long wavelengths. In a magnet one shift for all transitions is crude, and those within an ion's own shell, which colour many such crystals, are missing. If p, d or f levels of Au and I form a band edge, spin–orbit coupling mixes them, which can brighten a weak or forbidden transition, though not one that parity forbids, and can shrink the spread between polarisations.", "A weaker band lies below the main absorption, and the onset at 1 per μm may be either's.", "The remaining notes are on the crystal's structure and ground state.", "In r²SCAN+rVV10, a gap as narrow as this crystal's is often half the real one, or less."]}, "run_times": {"this_property": ["HSE06 single point with band energies (14 atoms, 12 k-points, bands at 9 k-points, spin-polarised): 39 s on 32 vCPUs (AMD EPYC).", "r²SCAN+rVV10 single point with independent-particle optics (14 atoms, 72 k-points, 36-point k-mesh for the optics, 217 bands, k·p interpolation between the k-points, spin-polarised): 86 s on 16 vCPUs (Intel Xeon).", "r²SCAN+rVV10 single point with independent-particle optics (14 atoms, 72 k-points, 1 k-point for the optics, 21 empty bands, spin-polarised): 61 s on 16 vCPUs (Intel Xeon).", "Together these used 60 vCPU-minutes."]}}